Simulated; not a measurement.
{"formula": "YNiC2", "space_group": "Amm2", "property": "sound speeds, the Debye temperature, and rough estimates of the thermal conductivity", "method": {"name": "Christoffel's equation for sound, starting from the crystal as relaxed in revPBE", "program": "dft", "run_in": "revPBE", "by_quantity": ["Debye temperature, longitudinal speed of sound, transverse speed of sound: revPBE, from the elastic constants"], "in_general": "The elastic constants, from strained cells in the ground state's own method, give the speeds and the Debye temperature. Cahill's model gives the conductivity of a glass, and Slack's formula a rough one for the crystal, with no scattering calculated and the anharmonicity guessed from Poisson's ratio. In our test on 51 measured crystals, with r²SCAN's elastic constants, Slack's was typically off by a factor of 2.6, either way. The ground state's own program gives the stresses. Our own scripts fit the elastic constants to them, and apply the published formulas."}, "structure": {"cell": {"a": 3.637, "b": 4.537, "c": 6.037}, "sites": [["Y", "2a", 0, 0, 0], ["Ni", "2b", 0.5, 0, 0.3885], ["C", "4e", 0.5, 0.1515, 0.7002]], "relaxed_in": "revPBE", "starting_structure": "a calculated one from the Materials Project"}, "values": {"longitudinal_sound_speed_of_a_polycrystal_in_km/s": 6.87, "shear_sound_speed_of_a_polycrystal_in_km/s": 4.0, "Debye_mean_of_the_sound_speeds_in_km/s": 4.4, "highest_sound_speed_in_any_direction_in_km/s": 8.01, "lowest_sound_speed_in_any_direction_in_km/s": 3.6, "acoustic_impedance_of_a_polycrystal_in_MRayl": 39.3, "Debye_temperature_from_the_elastic_constants_in_K": 565, "least_lattice_thermal_conductivity_at_300_K_by_Cahill's_model_in_W/(m_K)": 1.25, "lattice_thermal_conductivity_at_300_K_by_Slack's_formula_in_W/(m_K)": null}, "notes_on_the_results": {"notes": ["Sound, from the elastic constants by the DFT code's revPBE: in a polycrystal 6.87 km/s lengthwise and 4.00 in shear, from a bulk modulus of 148 GPa, a shear modulus of 91.7 GPa and a density of 5.72 g/cm³. Its acoustic impedance is 39.3 MRayl.", "The three waves' speeds in km/s are 5.86, 3.78 and 3.60 along a; 7.96, 4.60 and 3.60 along b; 7.22, 4.60 and 3.78 along c. Over all directions they range from 3.60 to 8.01.", "Debye temperature: 565 K, from a mean speed of 4.40 km/s, which is over the single crystal's directions and weights the slowest waves most.", "Cahill's model gives 1.25 W/(m K) at 300 K for the conductivity that its lattice would have as a glass, which is roughly the least that it could have.", "In revPBE it is a metal, whose electrons carry and scatter heat, so Slack's estimate is left out."]}, "run_times": {"this_calculation": ["revPBE relaxation in a fixed cell for the elastic constants, 6 runs (4 atoms, 20×20×20 k-mesh): from 57 s to 2.7 min (both of those: 6 steps) on 16 vCPUs, summing to 9.9 min."]}}